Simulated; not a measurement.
{"formula": "LiSr4Tm3Se8", "space_group": "R-3m", "property": "electron–phonon coupling and superconductivity", "method": {"name": "Harmonic phonons and their coupling to the electrons by linear response in r²SCAN, without spin–orbit coupling, and then the isotropic Eliashberg equations, with an assumed μ* of 0.13, the conventional value (arXiv:cond-mat/9604124), which we take at the phonons' root mean square energy", "program": "our DFT code", "known_error": "In our tests on 39 superconductors it gave 0.3 to 5.5 times the measured transition temperature, and typically 1.3 times, on 20 its λ was typically 1.5 times the value inferred from experiment, and a few metals that hardly superconduct, or don't, got transitions of up to 12 K, but no crystal in those tests has 4f moments."}, "notes": ["The mesh of phonons stands for a supercell 12 Å wide. The electrons' smearing of 0.4 eV, with which the phonons were calculated, can hide a weak charge-density wave.", "The 4f moments of Tm, which would break the pairs and could remove any transition, are left out.", "A transition temperature of zero means that none was found down to 0.1 K.", "The remaining notes are on the crystal's structure and ground state.", "Tm is calculated as trivalent, with its 4f electrons held in the core, so their moment and levels are left out. Its PAW file is pslibrary's, regenerated with an added f projector that was set by agreement with VASP.", "Tm is really divalent in salts such as its diiodide, but is held trivalent here. This crystal's salt-forming anions can't take three electrons from each Tm, so it may really hold Tm²⁺, with another gap, volume and energy, or lie above a mixture that does."], "values": {"electron_phonon_coupling_lambda": 0.22, "lambda_by_the_element_that_moves": {"Li": 0.01, "Sr": 0.06, "Tm": 0.05, "Se": 0.1}, "three_lowest_branches_share_of_lambda_percent": 6, "most_strongly_coupled_share_of_the_zone_that_gives_half_of_lambda_percent": 42, "superconducting_temperature_without_4f_moments_K": 0.0, "superconducting_temperature_at_other_mu_star_without_4f_moments_K": {"0.10": 0, "0.16": 0}, "superconducting_temperature_anisotropic_without_4f_moments_K": 0.0, "sommerfeld_coefficient_with_phonon_enhancement_mJ_per_K2_per_mol_of_formula_units": 10, "states_of_both_spins_at_fermi_level_per_eV_per_atom": 0.23, "plasma_energy_eV": 3.3, "root_mean_square_fermi_speed_1e6_m_per_s": 0.69, "coupling_weighted_logarithmic_mean_phonon_energy_meV": 14, "coupling_weighted_root_mean_square_phonon_energy_meV": 16, "lambda_times_mean_square_phonon_energy_meV2": 55, "phonon_energy_below_which_half_of_lambda_lies_meV": 14, "highest_phonon_energy_meV": 25}, "structure": {"cell": {"a": 8.303, "c": 20.657}, "sites": [["Li", "3a", 0, 0, 0], ["Sr", "3b", 0, 0, 0.5], ["Sr", "9d", 0.5, 0, 0.5], ["Tm", "9e", 0.5, 0, 0], ["Se", "6c", 0, 0, 0.2581], ["Se", "18h", 0.1659, 0.8341, 0.5922]], "relaxed_in": "r²SCAN+rVV10", "starting_structure": "a calculated one from the Alexandria database"}, "ground_state": {"method": "r²SCAN+rVV10", "program": "our DFT code", "energy_above_hull_meV_per_atom": 38, "magnetic_order_without_4f_moments": "none"}, "notes_on_the_results": {"notes": ["The values aren't for the structure given, but for the one to which it relaxes again in r²SCAN without dispersion forces, where its volume is 1.5% larger.", "With an eighth of the points on the mesh for the Fermi surface, λ comes out within 1%. The full mesh's density of states is within 3% of the converged one. The phonons' own mesh wasn't refined. The phonons were calculated directly at only some of the wavevectors that would double the primitive cell, so an instability there could be missed. They are only interpolated at q = (0, 0, 1.5) and q = (0.5, 0, 0.5) in the reciprocal axes of the cell that is given.", "The remaining notes are on the crystal's structure and ground state.", "The ground state's Fermi level lies about 0.9 eV above a gap of about 1.9 eV, with 2 electrons between them for every 16 atoms."]}, "run_times": {"this_property": ["Our DFT code, r²SCAN single point (16 atoms, 3×3×3 k-mesh): 7 s on 4 vCPUs (AMD EPYC).", "Our DFT code, r²SCAN single point (16 atoms, 6×6×6 k-mesh): 10 s on 16 vCPUs (AMD EPYC).", "Our DFT code, r²SCAN relaxation (16 atoms, 98 k-points, 7 steps): 41 s on 16 vCPUs (AMD EPYC).", "Our DFT code, r²SCAN DFPT electron–phonon coupling with its ground state, Boltzmann resistivity and Eliashberg equations (16 atoms, 108 k-points, 4-point q-mesh, 2,048-point fine k- and q-mesh): 2.8 h on 60 vCPUs (Intel Xeon).", "Together these used 167 vCPU-hours."]}}